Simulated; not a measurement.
{"formula": "C15H12Cl2O2", "space_group": "P-1", "property": "relaxed structure and formation energy", "method": {"name": "r²SCAN+rVV10", "program": "dft", "known_error": "On molecular and organic crystals with hydrogen in our tests, none with a Hubbard U, it put 14 formation energies 0.1 eV per atom below their measured enthalpies, and made volumes 5% too small, on average. Its competing phases and elements may have used any of our builds. Put on one zero, their energies agreed within 0.13 meV per atom in nine of ten, but about one magnetic run in fifty ended in another state."}, "notes": ["The hull is built from a list of measured and predicted phases of these elements, in the same method. Most of those were relaxed by a learned potential and then loosely by DFT, which in a few left the potential's cell as it was.", "The formation energy leaves out zero-point energy, which matters with so much hydrogen.", "The cohesive energy is relative to free atoms, and not to free molecules.", "An organic compound can lie far above the hull and still keep, since its bonds change only over high barriers.", "The groups are judged by their atoms' distances, and leave out bonds to metals.", "A label such as C1 counts that element's sites, in the structure's order.", "The formation energy is relative to graphite, H₂ molecules, O₂ molecules and Cl₂ molecules.", "Our list of phases has no other structure of this formula, so none was compared.", "In a crystal of molecules, the gap in r²SCAN+rVV10 was typically 35 to 45% narrower than by G₀W₀ in our tests."], "values": {"formation_energy_eV_per_atom": -0.188, "energy_above_hull_meV_per_atom": 187, "cohesive_energy_eV_per_atom": 5.09, "band_gap_eV": 3.88, "gap_is_direct": false, "least_direct_gap_eV": 3.92, "density_g_per_cm3": 1.55, "volume_Å3_per_atom": 10.23, "magnetic_order": "none", "covalent_groups_of_non_metals_per_formula_unit": {"C15H12Cl2O2": 1}, "dimensions_of_bonding": 0, "is_polar": false, "nearest_neighbours_Å": {"H–O": 1.01, "C–H": 1.08, "C–O": 1.23, "C–C": 1.39, "C–Cl": 1.74}, "neighbours": {"C1, C2, C6, C7, C9, C11, C13 and C15": "1 H at 1.08 Å and 2 C at 1.39 to 1.40 Å (C–C–C 119 to 122°)", "C3 and C14": "2 C at 1.39 to 1.40 Å (121 to 122° apart) and 1 Cl at 1.74 Å", "C4": "2 O at 1.23 and 1.31 Å (123° apart) and 1 C at 1.51 Å", "C5": "1 H at 1.09 Å and 3 C (1 at 1.51, 1 at 1.52 and 1 at 1.54 Å)", "C8 and C10": "3 C at 1.39 to 1.52 Å", "C12": "2 H at 1.09 Å (107° apart) and 2 C at 1.50 and 1.54 Å (C–C–C 113°)", "H1, H2, H3, H4, H6, H7, H8, H9, H10, H11 and H12": "1 C at 1.08 to 1.09 Å", "H5": "1 O at 1.01 Å, facing 1 O at 1.58 Å (O–H···O 175°)", "O1": "1 H at 1.01 Å and 1 C at 1.31 Å", "O2": "1 C at 1.23 Å", "Cl1 and Cl2": "1 C at 1.74 Å"}, "lowest_mixture_of_other_formulas": [{"formula": "C", "share_of_atoms": 0.435}, {"formula": "(H3O)Cl", "space_group": "R3m", "share_of_atoms": 0.323, "formation_energy_eV_per_atom": -0.969, "structure_is_from": "the Materials Project"}, {"formula": "CH4", "space_group": "I-43m", "share_of_atoms": 0.242, "formation_energy_eV_per_atom": -0.258, "structure_is_from": "the Materials Project"}], "energy_above_that_mixture_meV_per_atom": 187}, "structure": {"cell": {"a": 5.912, "b": 8.713, "c": 13.185, "alpha": 91.31, "beta": 94.14, "gamma": 110.33}, "sites": [["C", "2i", 0.0219, 0.3876, 0.3003], ["C", "2i", 0.0654, 0.679, 0.6095], ["C", "2i", 0.0739, 0.5049, 0.7468], ["C", "2i", 0.0951, 0.1014, 0.6324], ["C", "2i", 0.1666, 0.1606, 0.7425], ["C", "2i", 0.1706, 0.9669, 0.882], ["C", "2i", 0.2496, 0.6404, 0.5682], ["C", "2i", 0.254, 0.4591, 0.7057], ["C", "2i", 0.2632, 0.8594, 0.9311], ["C", "2i", 0.267, 0.0416, 0.7948], ["C", "2i", 0.3406, 0.5311, 0.6159], ["C", "2i", 0.351, 0.337, 0.753], ["C", "2i", 0.4496, 0.1026, 0.196], ["C", "2i", 0.4526, 0.8255, 0.8912], ["C", "2i", 0.4582, 1.0062, 0.7567], ["H", "2i", -0.0126, 0.7601, 0.5716], ["H", "2i", 0.0023, 0.156, 0.7771], ["H", "2i", 0.0215, 0.9931, 0.9123], ["H", "2i", 0.1616, 0.356, 0.2656], ["H", "2i", 0.1719, 0.0374, 0.4586], ["H", "2i", 0.1891, 0.8027, 0.9994], ["H", "2i", 0.3207, 0.6938, 0.4985], ["H", "2i", 0.3054, 0.1326, 0.2275], ["H", "2i", 0.4026, 0.3677, 0.8341], ["H", "2i", 0.4827, 0.4986, 0.5838], ["H", "2i", 0.4662, 0.9392, 0.3117], ["H", "2i", 0.5132, 0.3399, 0.7173], ["O", "2i", 0.1352, 0.9877, 0.3864], ["O", "2i", 0.2412, 0.1295, 0.5672], ["Cl", "2i", 0.0332, 0.5694, 0.1376], ["Cl", "2i", 0.4289, 0.3097, 0.0498]], "relaxed_in": "r²SCAN+rVV10", "before_relaxation": {"source": "a measured one from the Crystallography Open Database", "space_group": "P-1", "cell": {"a": 6.059, "b": 8.893, "c": 13.346, "alpha": 91.59, "beta": 93.75, "gamma": 108.42}, "sites": [["C", "2i", 0.0164, 0.3987, 0.2935], ["C", "2i", 0.0639, 0.6659, 0.6192], ["C", "2i", 0.0738, 0.4927, 0.7501], ["C", "2i", 0.0987, 0.0961, 0.6328], ["C", "2i", 0.1726, 0.1531, 0.7412], ["C", "2i", 0.1834, 0.9659, 0.8784], ["C", "2i", 0.2371, 0.6239, 0.5765], ["C", "2i", 0.2465, 0.4444, 0.7074], ["C", "2i", 0.2742, 0.86, 0.9261], ["C", "2i", 0.2752, 0.0365, 0.793], ["C", "2i", 0.3254, 0.5139, 0.6195], ["C", "2i", 0.3437, 0.3226, 0.752], ["C", "2i", 0.4496, 0.1089, 0.1972], ["C", "2i", 0.4559, 0.8231, 0.8876], ["C", "2i", 0.461, 0.9988, 0.756], ["H", "2i", 0.0017, 0.7381, 0.5888], ["H", "2i", 0.0326, 0.1524, 0.7742], ["H", "2i", 0.0588, 0.9898, 0.9041], ["H", "2i", 0.132, 0.3695, 0.2635], ["H", "2i", 0.1331, 0.0214, 0.4449], ["H", "2i", 0.2123, 0.814, 0.9841], ["H", "2i", 0.2952, 0.67, 0.5179], ["H", "2i", 0.3266, 0.1348, 0.223], ["H", "2i", 0.3884, 0.351, 0.8228], ["H", "2i", 0.441, 0.4857, 0.5888], ["H", "2i", 0.4736, 0.9535, 0.301], ["H", "2i", 0.4834, 0.3252, 0.7195], ["O", "2i", 0.1136, 0.984, 0.3869], ["O", "2i", 0.2457, 0.124, 0.5686], ["Cl", "2i", 0.0267, 0.5806, 0.1363], ["Cl", "2i", 0.4281, 0.3109, 0.0541]]}}, "measured": ["Measured at an unlisted temperature: a = 6.059 Å, b = 8.893 Å, c = 13.346 Å, α = 91.59°, β = 93.75° and γ = 108.42° (Dai et al., Organic Chemistry Frontiers, 2018; COD 1553885). The relaxed volume is 6.7% smaller. In the measured cell, the relaxed fractional coordinates put every atom but H within 0.19 Å of its measured place, and every H within 0.36 Å. A measured place of H is often rough, above all where it was found with X-rays, which hardly see H and put it too near the atom that it is bonded to."], "notes_on_the_results": {"notes": ["DFT reaches this structure both by itself and after a learned potential has taken the relaxation's first steps. No distortion of lower symmetry was looked for, except any that an order of spins or orbitals brings, so the crystal may be unstable against one.", "Its volume ends 7% smaller than in the measured structure from which it began. The calculation leaves out thermal and zero-point expansion.", "The strongest bonds, judged by their lengths, form separate C₁₅H₁₂O₂Cl₂ groups, and the shortest contact between those is H–O at 1.58 Å. Between atoms other than H it is O–O at 2.59 Å.", "No moments survive from a start with parallel spins.", "The band gap is indirect, from Γ to a point near k = (−0.39, 0.31, 0.33). The least direct gap lies at a point near k = (−0.24, 0.05, 0.21). Here k is in the reciprocal axes of the conventional cell."]}, "run_times": {"relaxation_and_ground_state": ["The learned potential PET-MAD, first guess at the structure, which DFT may not use (62 atoms): 53 s on 4 vCPUs (AMD EPYC).", "r²SCAN+rVV10 single point, 2 runs (62 atoms, 16 k-points, spin-polarised): 17 to 18 s each on 16 vCPUs.", "r²SCAN+rVV10 relaxation, 5 runs (62 atoms): from 12 s (24 k-points, 2 steps) to 39 s (12 k-points, 13 steps) on 16 vCPUs, summing to 2.3 min.", "r²SCAN+rVV10 single point with band energies, 2 runs (62 atoms, 24 k-points): 18 s (bands at 46 k-points) and 20 s (bands at 53 k-points) on 16 vCPUs (AMD EPYC).", "Together these used 60 vCPU-minutes."]}}